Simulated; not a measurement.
{"formula": "Sc3Se2S", "space_group": "Immm", "property": "surface energy and work function", "of": {"face": "(0 0 1)", "termination": "Se, with Sc at 0.31 Å beneath it as cut"}, "method": {"name": "r²SCAN on a slab", "program": "dft", "known_error": "In our r²SCAN tests, work functions were 0.2 eV too low on average and up to 0.7 (37 faces of 16 crystals), and five elements' mean surface energies within 21% of measurement; compounds' are untested."}, "notes": ["The surface stress is rough: in our test on one face of a metal, it went from 0.8 to 1.9 N/m with the mesh and the thickness.", "The cut breaks 19.7 Sc–Se (2.84 Å) bonds per nm², for the two new faces together.", "The slab is bare and stoichiometric. A learned potential (PET-OMat) chose its cut and starting positions, from which r²SCAN relaxed it. A reconstruction may have been missed, and no other thickness was tried."], "values": {"surface_energy_J_per_m2": 0.74, "work_function_eV": 3.08, "tensile_surface_stress_averaged_over_directions_N_per_m": 1.3, "outer_atoms_move_out_from_slab_middle_A": {"Se": 0.06}}, "structure": {"cell": {"a": 3.806, "b": 5.341, "c": 11.526}, "sites": [["Sc", "2a", 0, 0, 0], ["Sc", "4i", 0, 0, 0.3548], ["Se", "4j", 0.5, 0, 0.1719], ["S", "2d", 0.5, 0, 0.5]], "relaxed_in": "r²SCAN", "starting_structure": "a calculated one from the Alexandria database", "slab": {"atoms": 18, "thickness_A": 17.3, "surface_cell": {"a": 3.81, "b": 5.34, "gamma": 90.0}}}, "ground_state": {"method": "r²SCAN", "program": "dft", "energy_above_hull_meV_per_atom": 47, "magnetic_order": "none"}, "run_times": {"this_property": ["The learned potential PET-OMat, first guess at the structure, which DFT may not use (6 atoms): 9 s on 4 vCPUs (AMD EPYC).", "The learned potential PET-OMat, screening and relaxations of candidate slabs, 3 runs (at most 112 atoms): from 22 s (1 face) to 3.0 min (14 faces) on 16 vCPUs (AMD EPYC), summing to 4.1 min.", "r²SCAN relaxation in a fixed cell, 4 runs (cell with vacuum): from 16 s (18 atoms, 70 k-points, 5 steps) to 74 s (36 atoms, 30 k-points, 6 steps) on 16 vCPUs (AMD EPYC), summing to 2.9 min.", "r²SCAN single point, 8 runs: from 16 s (6 atoms, 1,875 k-points) to 69 s (36 atoms, 72 k-points, cell with vacuum) on 16 vCPUs (AMD EPYC), summing to 4.5 min.", "Together these used 3.1 vCPU-hours.", "These runs were for 4 cuts of its faces together."]}}